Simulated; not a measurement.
{"material": "I4/mmm Pt₂Si(112) on P-42₁c Pd₄Se(100)", "family": "joints between two conductors", "design": {"substrate": "Pd4Se", "film": "Pt2Si", "fit": 1}, "method": "One abrupt interface between two stoichiometric slabs in vacuum, at 0 K, with the film strained to the substrate. Indices are on the axes of each space group's standard setting. Each crystal was relaxed beforehand in r²SCAN+rVV10 in VASP. The learned potential PET-MAD ranked its faces and endings, and with D3 chose the arrangement, and but for magnetic metals and some other magnets set the film's thinning and inner displacements and each slab's far face, which DFT holds as they are. r²SCAN+rVV10 in our DFT code (PAW, 480 eV, dipole correction) relaxed up to 6 Å on each side of the interface, and the same atoms of each slab alone, for up to three pairs of endings. The values are those of the pair with the highest work of separation less the cost of its two cuts, which is the potential's less what the bare slabs gain in DFT. That pair's bare substrate is then looked up in a table, made once beforehand, of the slabs that this library's calculations relaxed for the same cut of that face. The lowest in the same cell and on the same k-mesh is taken, unless one on another mesh, or in a smaller cell that tiles this one, is clearly lower. Any with more paired anions is passed over. The table's slab is run as it stands, in this cell and on this k-mesh, and here it's 0.25 J/m² lower than the search's own. So the work of separation, the substrate's bare levels and the contact potential are that slab's. The bare film is the search's own, and may not be its lowest.", "check_against_measurements": {"summary": "The works were compared with published values for 30 pairs. The 6 pairs of solid elements, whose values rest on estimated surface energies, were 0.27 J/m² off (root mean square), but the 24 of a metal on a carbide, nitride or boride, mostly measured as liquid drops and then raised by 28% (the median by which the solid metals' calculated surface energies exceed their liquids' measured surface tensions), were 1.3 J/m² too high on average, and their differences hardly beat predicting none (1.15 against 1.26 J/m²). The work functions of 41 faces, nearly all of elements, were 0.31 eV off, and 0.11 eV too low on average. Works between other compounds, and the distance, are unchecked. About a fifth of the library was added after this comparison: most of its magnets, ordered alloys and semimetals, every crystal of over 24 atoms, and those with Pr, Nd or a noble gas.", "properties": {"work of separation": {"bar": "missed, with an error in a change of 1.18 J/m², against a bar of 0.45 and 1.44 for predicting no change", "least_change_taken_as_resolved": "1.45 J/m²"}, "contact potential": {"bar": "missed, with an error in a change of 0.41 eV, against a bar of 0.30 and 0.82 for predicting no change", "least_change_taken_as_resolved": "0.45 eV"}}}, "warnings": ["Nothing tests how far the two crystals would react in time, or whether this interface could be grown. Other faces, endings or oxygen contents can give very different values."], "caution": "Some of these results are doubtful; see the notes after them.", "substrate": {"formula": "Pd4Se", "space_group": "P-42_1c", "lattice_lengths_A": [5.255, 5.255, 5.677], "face": "(100)", "cells_in_the_ending": 1, "outer_planes_before_relaxing": "Pd, Pd₂ at 0.6 Å, Pd at 1.3 Å, Se at 2.0 Å", "on_the_relaxed_bare_face": "each element's outermost atom lies at a depth of 0.0 Å for Pd and 0.5 Å for Se", "bare_work_function_eV": 5.04}, "film": {"formula": "Pt2Si", "space_group": "I4/mmm", "lattice_lengths_A": [3.938, 3.938, 5.954], "face": "(112)", "cells_in_the_ending": 1, "outer_planes_before_relaxing": "Pt₂Si, Pt₂Si at 2.0 Å", "on_the_relaxed_bare_face": "each element's outermost atom lies at a depth of 0.0 Å for Si and 0.1 Å for Pt", "note": "The lattice lengths are the unstrained crystal's, and the bare levels the strained film's.", "bare_work_function_eV": 5.37}, "fit": "4 cells of Pt₂Si(112) on 3 of Pd₄Se(100), with [1-10] along [001], in 89.5 Å² and 147 atoms; the film is strained by +1.9% and −3.3% in the plane and +1.0% along its normal", "values": {"work_of_separation_J_per_m2": 3.23, "shortest_distance_across_A": 2.27, "contact_potential_eV": 0.33}, "standard_errors": {}, "definitions": {"work_of_separation_J_per_m2": "The energy to part the interface into two relaxed slabs, with the film still strained.", "shortest_distance_across_A": "The shortest distance between an atom of the substrate and one of the film.", "contact_potential_eV": "The film's work function less the substrate's, on the bare faces that join."}, "search": ["the learned potential PET-MAD, with D3's dispersion, relaxed 32 placings of 2 pairs of endings, and has a work of separation of 3.65 J/m² for this one, against its own bare slabs", "Pd₄Se ends, before relaxing and in one cell of its face, in Pd, Pd₂ at 0.6 Å, Pd at 1.3 Å, Se at 2.0 Å", "Pt₂Si ends, before relaxing and in one cell of its face, in Pt₂Si, Pt₂Si at 2.0 Å"], "other_endings": ["with Pd₄Se ending in Se, Pd at 0.7 Å, Pd₂ at 1.3 Å, Pd at 2.0 Å, the search's own cells rank 1.40 J/m² behind in the same DFT, and that pair was taken no further"], "bonding": "shortest distance across 2.27 Å (Si–Pd, the film's atom first); contacts within 1.17 times their covalent radii and 0.7 Å of both atoms' shortest: Si–Pd 8.9 per nm² at 2.27–2.71 Å, Pt–Pd 26.8 per nm² at 2.63–3.00 Å", "structure": {"cell_A": [[0.0, 5.677, 0.0], [-15.765, 0.0, 0.0], [0.0, 0.0, 38.4]], "symbols": "Se Pd Pd Pd Pd Se Pd Pd Pd Pd Se Pd Pd Pd Pd Se Pd Pd Pd Pd Se Pd Pd Pd Pd Se Pd Pd Pd Pd Se Pd Pd Pd Pd Se Pd Pd Pd Pd Se Pd Pd Pd Pd Se Pd Pd Pd Pd Se Pd Pd Pd Pd Se Pd Pd Pd Pd Se Pd Pd Pd Pd Se Pd Pd Pd Pd Se Pd Pd Pd Pd Pt Pt Si Pt Pt Si Pt Pt Si Pt Pt Si Pt Pt Si Pt Pt Si Pt Pt Si Pt Pt Si Pt Pt Si Pt Pt Si Pt Pt Si Pt Pt Si Pt Pt Si Pt Pt Si Pt Pt Si Pt Pt Si Pt Pt Si Pt Pt Si Pt Pt Si Pt Pt Si Pt Pt Si Pt Pt Si Pt Pt Si Pt Pt Si", "substrate_atoms": 75, "positions_from_the_learned_potential_A": [[-7.85, 2.85, 7.15], [-6.61, 4.78, 8.0], [-5.97, 1.97, 8.41], [-8.55, 0.99, 8.6], [-9.17, 3.78, 8.97], [-10.47, 0.04, 9.77], [-6.72, 3.75, 10.51], [-7.17, 0.88, 11.05], [-9.82, 1.99, 11.19], [-9.3, 4.79, 11.72], [-7.88, 2.84, 12.43], [-6.47, 4.8, 13.1], [-5.93, 1.96, 13.65], [-8.56, 0.88, 13.84], [-9.1, 3.76, 14.34], [-10.47, 0.03, 15.03], [-6.82, 3.61, 15.88], [-7.18, 0.74, 16.37], [-9.64, 1.98, 16.41], [-9.45, 4.79, 17.05], [-7.91, 3.14, 18.0], [-6.31, 4.42, 19.47], [-5.87, 1.61, 18.78], [-8.55, 0.89, 18.88], [-9.93, 3.87, 19.72], [-2.59, 2.85, 7.15], [-1.35, 4.78, 8.0], [-0.71, 1.97, 8.41], [-3.3, 0.99, 8.6], [-3.91, 3.78, 8.97], [-5.21, 0.04, 9.77], [-1.47, 3.75, 10.51], [-1.92, 0.88, 11.05], [-4.57, 1.99, 11.19], [-4.05, 4.79, 11.72], [-2.63, 2.84, 12.43], [-1.22, 4.8, 13.1], [-0.67, 1.96, 13.65], [-3.3, 0.88, 13.84], [-3.8, 3.78, 14.4], [-5.3, 5.62, 15.06], [-1.37, 3.72, 15.83], [-2.01, 0.87, 16.26], [-4.6, 1.97, 16.34], [-4.58, 4.85, 17.32], [-2.88, 3.09, 17.6], [-0.74, 5.43, 18.42], [-0.64, 2.53, 18.45], [-3.18, 0.97, 18.88], [-2.45, 3.98, 19.86], [-13.1, 2.85, 7.15], [-11.86, 4.78, 8.0], [-11.22, 1.97, 8.41], [-13.81, 0.99, 8.6], [-14.42, 3.78, 8.97], [-15.72, 0.04, 9.77], [-11.98, 3.75, 10.51], [-12.43, 0.88, 11.05], [-15.08, 1.99, 11.19], [-14.56, 4.79, 11.72], [-13.14, 2.84, 12.43], [-11.73, 4.8, 13.1], [-11.18, 1.96, 13.65], [-13.81, 0.88, 13.84], [-14.35, 3.74, 14.31], [-0.05, 5.65, 15.03], [-11.87, 3.68, 15.69], [-12.41, 0.85, 16.2], [-15.0, 1.87, 16.31], [-14.48, 4.66, 16.89], [-13.08, 2.78, 17.64], [-11.95, 4.78, 18.3], [-11.13, 1.62, 18.69], [-14.04, 0.88, 18.9], [-14.2, 3.77, 19.69], [-6.21, 2.47, 31.16], [-6.21, 5.24, 31.15], [-4.24, 3.86, 31.25], [-4.25, 5.28, 29.15], [-4.25, 2.44, 29.16], [-6.23, 1.02, 29.25], [-6.24, 2.43, 27.15], [-6.24, 5.29, 27.15], [-4.27, 3.86, 27.16], [-4.26, 5.26, 25.14], [-4.27, 2.45, 25.14], [-6.24, 1.02, 25.14], [-6.24, 2.4, 23.15], [-6.25, 5.28, 23.18], [-4.29, 3.84, 23.07], [-4.34, 5.3, 21.17], [-4.35, 2.45, 21.09], [-6.28, 0.95, 20.96], [-2.27, 2.47, 31.16], [-2.27, 5.24, 31.15], [-0.3, 3.86, 31.25], [-0.31, 5.28, 29.15], [-0.31, 2.44, 29.16], [-2.28, 1.02, 29.25], [-2.3, 2.43, 27.15], [-2.3, 5.29, 27.15], [-0.33, 3.86, 27.16], [-0.33, 5.27, 25.13], [-0.34, 2.45, 25.13], [-2.3, 1.02, 25.12], [-2.32, 2.43, 23.11], [-2.31, 5.29, 23.11], [-0.34, 3.87, 23.07], [-0.3, 5.28, 21.11], [-0.35, 2.46, 21.13], [-2.29, 1.01, 21.02], [-14.1, 2.47, 31.16], [-14.1, 5.24, 31.15], [-12.13, 3.86, 31.25], [-12.13, 5.28, 29.15], [-12.13, 2.44, 29.16], [-14.11, 1.02, 29.25], [-14.12, 2.43, 27.15], [-14.12, 5.29, 27.15], [-12.16, 3.86, 27.16], [-12.16, 5.27, 25.14], [-12.15, 2.46, 25.13], [-14.12, 1.03, 25.14], [-14.12, 2.46, 23.15], [-14.11, 5.3, 23.14], [-12.14, 3.89, 23.05], [-12.12, 5.28, 21.03], [-12.15, 2.47, 21.11], [-14.12, 1.06, 21.16], [-10.15, 2.47, 31.16], [-10.15, 5.24, 31.15], [-8.19, 3.86, 31.25], [-8.19, 5.28, 29.15], [-8.19, 2.44, 29.16], [-10.17, 1.02, 29.25], [-10.18, 2.43, 27.15], [-10.18, 5.29, 27.15], [-8.21, 3.86, 27.16], [-8.23, 5.27, 25.14], [-8.22, 2.44, 25.14], [-10.2, 1.02, 25.12], [-10.19, 2.42, 23.1], [-10.21, 5.31, 23.12], [-8.22, 3.84, 23.14], [-8.22, 5.28, 21.24], [-8.13, 2.46, 21.16], [-10.15, 1.04, 20.83]], "relaxed_positions_A": [[-7.85, 2.85, 7.15], [-6.61, 4.78, 8.0], [-5.97, 1.97, 8.41], [-8.55, 0.99, 8.6], [-9.17, 3.78, 8.97], [-10.47, 0.04, 9.77], [-6.72, 3.75, 10.51], [-7.17, 0.88, 11.05], [-9.82, 1.99, 11.19], [-9.3, 4.79, 11.72], [-7.88, 2.84, 12.43], [-6.47, 4.8, 13.1], [-5.93, 1.96, 13.65], [-8.56, 0.88, 13.84], [-9.08, 3.73, 14.36], [-10.5, -0.01, 15.02], [-6.71, 3.73, 15.82], [-7.22, 0.83, 16.41], [-9.81, 1.94, 16.38], [-9.42, 4.74, 17.02], [-7.96, 2.95, 17.74], [-6.15, 5.31, 19.06], [-6.01, 2.52, 19.16], [-8.68, 0.86, 18.88], [-9.88, 3.87, 19.74], [-2.59, 2.85, 7.15], [-1.35, 4.78, 8.0], [-0.71, 1.97, 8.41], [-3.3, 0.99, 8.6], [-3.91, 3.78, 8.97], [-5.21, 0.04, 9.77], [-1.47, 3.75, 10.51], [-1.92, 0.88, 11.05], [-4.57, 1.99, 11.19], [-4.05, 4.79, 11.72], [-2.63, 2.84, 12.43], [-1.22, 4.8, 13.1], [-0.67, 1.96, 13.65], [-3.3, 0.88, 13.84], [-3.88, 3.73, 14.38], [-5.3, 5.68, 15.06], [-1.47, 3.74, 15.77], [-2.03, 0.9, 16.29], [-4.69, 1.94, 16.52], [-4.22, 4.76, 17.08], [-2.76, 2.93, 17.66], [-0.87, 5.9, 18.67], [-0.44, 2.91, 18.42], [-3.53, 0.94, 18.91], [-2.33, 3.99, 19.9], [-13.1, 2.85, 7.15], [-11.86, 4.78, 8.0], [-11.22, 1.97, 8.41], [-13.81, 0.99, 8.6], [-14.42, 3.78, 8.97], [-15.72, 0.04, 9.77], [-11.98, 3.75, 10.51], [-12.43, 0.88, 11.05], [-15.08, 1.99, 11.19], [-14.56, 4.79, 11.72], [-13.14, 2.84, 12.43], [-11.73, 4.8, 13.1], [-11.18, 1.96, 13.65], [-13.81, 0.88, 13.84], [-14.36, 3.76, 14.34], [-0.07, 5.66, 15.04], [-11.92, 3.69, 15.67], [-12.47, 0.85, 16.2], [-15.03, 1.91, 16.28], [-14.63, 4.75, 17.0], [-13.13, 2.86, 17.6], [-11.89, 4.82, 18.28], [-11.21, 1.7, 18.71], [-14.01, 0.94, 18.94], [-14.05, 3.83, 19.76], [-6.11, 2.4, 31.21], [-6.11, 5.18, 31.21], [-4.14, 3.79, 31.31], [-4.15, 5.21, 29.21], [-4.15, 2.38, 29.21], [-6.12, 0.96, 29.31], [-6.14, 2.36, 27.2], [-6.14, 5.22, 27.2], [-4.17, 3.79, 27.22], [-4.16, 5.2, 25.18], [-4.16, 2.38, 25.18], [-6.14, 0.95, 25.18], [-6.14, 2.36, 23.18], [-6.15, 5.23, 23.21], [-4.18, 3.78, 23.14], [-4.27, 5.19, 21.2], [-4.15, 2.36, 21.19], [-6.13, 0.99, 21.01], [-2.17, 2.4, 31.21], [-2.17, 5.18, 31.21], [-0.2, 3.79, 31.31], [-0.21, 5.21, 29.21], [-0.21, 2.38, 29.21], [-2.18, 0.96, 29.31], [-2.2, 2.36, 27.2], [-2.2, 5.22, 27.2], [-0.23, 3.79, 27.22], [-0.23, 5.19, 25.17], [-0.23, 2.37, 25.18], [-2.2, 0.94, 25.15], [-2.2, 2.33, 23.15], [-2.22, 5.22, 23.14], [-0.25, 3.76, 23.11], [-0.17, 5.19, 21.21], [-0.26, 2.35, 21.11], [-2.18, 0.84, 20.87], [-13.99, 2.4, 31.21], [-13.99, 5.18, 31.21], [-12.03, 3.79, 31.31], [-12.03, 5.21, 29.21], [-12.03, 2.38, 29.21], [-14.01, 0.96, 29.31], [-14.02, 2.36, 27.2], [-14.02, 5.22, 27.2], [-12.05, 3.79, 27.22], [-12.04, 5.21, 25.17], [-12.04, 2.4, 25.16], [-14.02, 0.95, 25.19], [-14.02, 2.38, 23.19], [-14.0, 5.21, 23.19], [-12.02, 3.82, 23.08], [-12.0, 5.21, 21.07], [-12.06, 2.38, 21.16], [-14.01, 0.96, 21.2], [-10.05, 2.4, 31.21], [-10.05, 5.18, 31.21], [-8.08, 3.79, 31.31], [-8.09, 5.21, 29.21], [-8.09, 2.38, 29.21], [-10.07, 0.96, 29.31], [-10.08, 2.36, 27.2], [-10.08, 5.22, 27.2], [-8.11, 3.79, 27.22], [-8.13, 5.21, 25.18], [-8.12, 2.39, 25.18], [-10.08, 0.96, 25.15], [-10.07, 2.36, 23.13], [-10.07, 5.25, 23.12], [-8.11, 3.8, 23.13], [-8.04, 5.21, 21.19], [-8.07, 2.39, 21.17], [-10.06, 0.96, 20.85]], "largest_force_eV_per_A": 0.038}, "notes_on_the_results": {"warnings": ["The joined cell has rearranged, moving an atom of Pd in Pd₄Se by 1.6 Å, and another search could end elsewhere.", "Alone, the slab of Pd₄Se has rearranged, moving an atom of Pd by 3.1 Å. Its bare levels are that slab's, and the work is measured against it.", "The method joins the film to the table's slab again only where under 0.5 J/m² of work is left, so this joined cell is the search's own, and may not be the lowest. A lower one would have a higher work, and could have another line-up and dipole.", "The comparison with measurements had each search's own bare slabs and joined cell, so it doesn't test a work that is found this way."]}, "run_times": ["structure search with the learned potential PET-MAD and D3 (147 atoms): 330 s on 16 vCPUs (AMD EPYC).", "r²SCAN+rVV10 relaxation of a slab in our DFT code, 5 runs (72 to 147 atoms): 74 to 1,301 s each on 16 vCPUs (AMD EPYC).", "r²SCAN+rVV10 single point of a slab in our DFT code, 5 runs (72 to 147 atoms): 67 to 441 s each on 16 vCPUs (AMD EPYC, Intel Xeon).", "r²SCAN+rVV10 single point of the table's slab in our DFT code (75 atoms): 114 s on 16 vCPUs (AMD EPYC)."]}